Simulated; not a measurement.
{"series": "Core levels after adsorption of EtOH on fluorinated crystalline oxides", "what_changes": "the oxide", "about": "These values are gathered from the members' own records, and the series may have further members that aren't given here. A pair of members is compared in the methods that have both. The methods disagree on it if two put it in opposite orders, each by more than any stated margin, and it's otherwise too close to tell if one is within that margin. Signs are counted likewise. A percentage is null where the mean size is within the margin. Agreement between methods doesn't show that they're right.", "quantities": [{"quantity": "O 1s binding energy from the clean face's vacuum level, in eV", "methods_and_checks": ["Plane-wave PAW DFT in VASP 6.6.1, as the difference of total energies with and without a core hole, corrected on a surface for the hole's periodic images. Each functional takes the same structure, which r²SCAN+rVV10 in our DFT code relaxed, mostly from a learned potential's proposal. Each element's binding energies are tied to one measured line, so the functionals' agreement on their size shows little, and it's their changes between members that test them. The runs have a frozen core, and on our test molecules r²SCAN's 2p shifts of Al, Si, P and S were on average 6 to 7% larger than all-electron PySCF's, by up to 0.6 eV, and some metals' were off by as large a share or more. A small shift whose initial- and final-state parts nearly cancel can be off by a larger one. A member with unlike atoms of an element gives the sort that its note names. Unless the quantity names an element, that atom can be of another element from one member to the next, as the one that binds comes first. Outside metals each face has its own zero, its vacuum level, so a change of binding energy between faces includes that of their potentials, and spectra wouldn't show it as it stands. Members can differ in their site and coverage, and their own records have the known errors."], "members": [{"member": "fluorinated anatase TiO₂(101), with 5.2 terminal F and 5.2 bridging F per nm²", "note": "1s of O in EtOH, bonded to H and C, and to Ti of the surface; its sort is unchecked against measurements", "r²SCAN": 539.61, "HSE06": 539.73, "PBEsol": 539.52}, {"member": "fluorinated wurtzite ZnO(10-10), with 11.9 F per nm²", "note": "1s of O in EtOH, bonded to H and C, and to Zn of the surface; its sort is unchecked against measurements", "r²SCAN": 538.77, "HSE06": 538.84, "PBEsol": 538.72}, {"member": "fluorinated monoclinic HfO₂(-111), with 18.3 F per nm²", "note": "1s of O in EtOH, bonded to H and C, and to Hf of the surface; its sort is unchecked against measurements", "r²SCAN": 539.78, "HSE06": 539.83, "PBEsol": 539.73}], "agreement": {"margin": 0.1, "all methods": {"on_each_member's_sign": {"agree": 3, "disagree": 0}, "on_each_pair's_order": {"agree": 2, "disagree": 0, "too_close_to_tell": 1}}, "HSE06 against r²SCAN": {"on_each_member's_sign": {"agree": 3, "disagree": 0}, "on_each_pair's_order": {"agree": 2, "disagree": 0, "too_close_to_tell": 1}, "mean_difference": 0.08, "mean_absolute_difference_as_percent_of_the_mean_size": 0.0, "mean_absolute_difference_in_changes_between_members_as_percent_of_their_mean_size": 6.9}, "PBEsol against r²SCAN": {"on_each_member's_sign": {"agree": 3, "disagree": 0}, "on_each_pair's_order": {"agree": 3, "disagree": 0}, "mean_difference": -0.0633, "mean_absolute_difference_as_percent_of_the_mean_size": 0.0, "mean_absolute_difference_in_changes_between_members_as_percent_of_their_mean_size": 4.0}}}, {"quantity": "shift from free EtOH's O bonded to H and C, in eV", "methods_and_checks": ["Plane-wave PAW DFT in VASP 6.6.1, as the difference of total energies with and without a core hole, corrected on a surface for the hole's periodic images. Each functional takes the same structure, which r²SCAN+rVV10 in our DFT code relaxed, mostly from a learned potential's proposal. Each element's binding energies are tied to one measured line, so the functionals' agreement on their size shows little, and it's their changes between members that test them. The runs have a frozen core, and on our test molecules r²SCAN's 2p shifts of Al, Si, P and S were on average 6 to 7% larger than all-electron PySCF's, by up to 0.6 eV, and some metals' were off by as large a share or more. A small shift whose initial- and final-state parts nearly cancel can be off by a larger one. A member with unlike atoms of an element gives the sort that its note names. Unless the quantity names an element, that atom can be of another element from one member to the next, as the one that binds comes first. Outside metals each face has its own zero, its vacuum level, so a change of binding energy between faces includes that of their potentials, and spectra wouldn't show it as it stands. Members can differ in their site and coverage, and their own records have the known errors."], "members": [{"member": "fluorinated anatase TiO₂(101), with 5.2 terminal F and 5.2 bridging F per nm²", "note": "1s of O in EtOH, bonded to H and C, and to Ti of the surface; counted from free EtOH's O bonded to H and C; its sort is unchecked against measurements", "r²SCAN": 0.84, "HSE06": 0.97, "PBEsol": 0.69}, {"member": "fluorinated wurtzite ZnO(10-10), with 11.9 F per nm²", "note": "1s of O in EtOH, bonded to H and C, and to Zn of the surface; counted from free EtOH's O bonded to H and C; its sort is unchecked against measurements", "r²SCAN": 0.01, "HSE06": 0.08, "PBEsol": -0.11}, {"member": "fluorinated monoclinic HfO₂(-111), with 18.3 F per nm²", "note": "1s of O in EtOH, bonded to H and C, and to Hf of the surface; counted from free EtOH's O bonded to H and C; its sort is unchecked against measurements", "r²SCAN": 1.01, "HSE06": 1.07, "PBEsol": 0.9}], "agreement": {"margin": 0.1, "all methods": {"on_each_member's_sign": {"agree": 2, "disagree": 0, "too_close_to_tell": 1}, "on_each_pair's_order": {"agree": 2, "disagree": 0, "too_close_to_tell": 1}}, "HSE06 against r²SCAN": {"on_each_member's_sign": {"agree": 2, "disagree": 0, "too_close_to_tell": 1}, "on_each_pair's_order": {"agree": 2, "disagree": 0, "too_close_to_tell": 1}, "mean_difference": 0.0867, "mean_absolute_difference_as_percent_of_the_mean_size": 14.0, "mean_absolute_difference_in_changes_between_members_as_percent_of_their_mean_size": 7.0}, "PBEsol against r²SCAN": {"on_each_member's_sign": {"agree": 2, "disagree": 0, "too_close_to_tell": 1}, "on_each_pair's_order": {"agree": 3, "disagree": 0}, "mean_difference": -0.127, "mean_absolute_difference_as_percent_of_the_mean_size": 20.4, "mean_absolute_difference_in_changes_between_members_as_percent_of_their_mean_size": 4.0}}}, {"quantity": "C 1s binding energy from the clean face's vacuum level, in eV", "methods_and_checks": ["Plane-wave PAW DFT in VASP 6.6.1, as the difference of total energies with and without a core hole, corrected on a surface for the hole's periodic images. Each functional takes the same structure, which r²SCAN+rVV10 in our DFT code relaxed, mostly from a learned potential's proposal. Each element's binding energies are tied to one measured line, so the functionals' agreement on their size shows little, and it's their changes between members that test them. The runs have a frozen core, and on our test molecules r²SCAN's 2p shifts of Al, Si, P and S were on average 6 to 7% larger than all-electron PySCF's, by up to 0.6 eV, and some metals' were off by as large a share or more. A small shift whose initial- and final-state parts nearly cancel can be off by a larger one. A member with unlike atoms of an element gives the sort that its note names. Unless the quantity names an element, that atom can be of another element from one member to the next, as the one that binds comes first. Outside metals each face has its own zero, its vacuum level, so a change of binding energy between faces includes that of their potentials, and spectra wouldn't show it as it stands. Members can differ in their site and coverage, and their own records have the known errors."], "members": [{"member": "fluorinated anatase TiO₂(101), with 5.2 terminal F and 5.2 bridging F per nm²", "note": "1s of C in EtOH, bonded to 2 H, O and C; its sort is unchecked against measurements", "r²SCAN": 292.86, "HSE06": 292.99, "PBEsol": 292.73}, {"member": "fluorinated wurtzite ZnO(10-10), with 11.9 F per nm²", "note": "1s of C in EtOH, bonded to 2 H, O and C; its sort is unchecked against measurements", "r²SCAN": 292.43, "HSE06": 292.57, "PBEsol": 292.31}, {"member": "fluorinated monoclinic HfO₂(-111), with 18.3 F per nm²", "note": "1s of C in EtOH, bonded to 2 H, O and C; its sort is unchecked against measurements", "r²SCAN": 292.87, "HSE06": 292.97, "PBEsol": 292.79}], "agreement": {"margin": 0.1, "all methods": {"on_each_member's_sign": {"agree": 3, "disagree": 0}, "on_each_pair's_order": {"agree": 2, "disagree": 0, "too_close_to_tell": 1}}, "HSE06 against r²SCAN": {"on_each_member's_sign": {"agree": 3, "disagree": 0}, "on_each_pair's_order": {"agree": 2, "disagree": 0, "too_close_to_tell": 1}, "mean_difference": 0.123, "mean_absolute_difference_as_percent_of_the_mean_size": 0.0, "mean_absolute_difference_in_changes_between_members_as_percent_of_their_mean_size": 9.1}, "PBEsol against r²SCAN": {"on_each_member's_sign": {"agree": 3, "disagree": 0}, "on_each_pair's_order": {"agree": 2, "disagree": 0, "too_close_to_tell": 1}, "mean_difference": -0.11, "mean_absolute_difference_as_percent_of_the_mean_size": 0.0, "mean_absolute_difference_in_changes_between_members_as_percent_of_their_mean_size": 11.4}}}, {"quantity": "shift from free EtOH's C bonded to 2 H, O and C, in eV", "methods_and_checks": ["Plane-wave PAW DFT in VASP 6.6.1, as the difference of total energies with and without a core hole, corrected on a surface for the hole's periodic images. Each functional takes the same structure, which r²SCAN+rVV10 in our DFT code relaxed, mostly from a learned potential's proposal. Each element's binding energies are tied to one measured line, so the functionals' agreement on their size shows little, and it's their changes between members that test them. The runs have a frozen core, and on our test molecules r²SCAN's 2p shifts of Al, Si, P and S were on average 6 to 7% larger than all-electron PySCF's, by up to 0.6 eV, and some metals' were off by as large a share or more. A small shift whose initial- and final-state parts nearly cancel can be off by a larger one. A member with unlike atoms of an element gives the sort that its note names. Unless the quantity names an element, that atom can be of another element from one member to the next, as the one that binds comes first. Outside metals each face has its own zero, its vacuum level, so a change of binding energy between faces includes that of their potentials, and spectra wouldn't show it as it stands. Members can differ in their site and coverage, and their own records have the known errors."], "members": [{"member": "fluorinated anatase TiO₂(101), with 5.2 terminal F and 5.2 bridging F per nm²", "note": "1s of C in EtOH, bonded to 2 H, O and C; counted from free EtOH's C bonded to 2 H, O and C; its sort is unchecked against measurements", "r²SCAN": 0.52, "HSE06": 0.62, "PBEsol": 0.38}, {"member": "fluorinated wurtzite ZnO(10-10), with 11.9 F per nm²", "note": "1s of C in EtOH, bonded to 2 H, O and C; counted from free EtOH's C bonded to 2 H, O and C; its sort is unchecked against measurements", "r²SCAN": 0.09, "HSE06": 0.19, "PBEsol": -0.05}, {"member": "fluorinated monoclinic HfO₂(-111), with 18.3 F per nm²", "note": "1s of C in EtOH, bonded to 2 H, O and C; counted from free EtOH's C bonded to 2 H, O and C; its sort is unchecked against measurements", "r²SCAN": 0.53, "HSE06": 0.59, "PBEsol": 0.43}], "agreement": {"margin": 0.1, "all methods": {"on_each_member's_sign": {"agree": 2, "disagree": 0, "too_close_to_tell": 1}, "on_each_pair's_order": {"agree": 2, "disagree": 0, "too_close_to_tell": 1}}, "HSE06 against r²SCAN": {"on_each_member's_sign": {"agree": 2, "disagree": 0, "too_close_to_tell": 1}, "on_each_pair's_order": {"agree": 2, "disagree": 0, "too_close_to_tell": 1}, "mean_difference": 0.0867, "mean_absolute_difference_as_percent_of_the_mean_size": 22.8, "mean_absolute_difference_in_changes_between_members_as_percent_of_their_mean_size": 9.1}, "PBEsol against r²SCAN": {"on_each_member's_sign": {"agree": 2, "disagree": 0, "too_close_to_tell": 1}, "on_each_pair's_order": {"agree": 2, "disagree": 0, "too_close_to_tell": 1}, "mean_difference": -0.127, "mean_absolute_difference_as_percent_of_the_mean_size": 33.3, "mean_absolute_difference_in_changes_between_members_as_percent_of_their_mean_size": 9.1}}}, {"quantity": "shift from free EtOH's C bonded to 3 H and C, in eV", "methods_and_checks": ["Plane-wave PAW DFT in VASP 6.6.1, as the difference of total energies with and without a core hole, corrected on a surface for the hole's periodic images. Each functional takes the same structure, which r²SCAN+rVV10 in our DFT code relaxed, mostly from a learned potential's proposal. Each element's binding energies are tied to one measured line, so the functionals' agreement on their size shows little, and it's their changes between members that test them. The runs have a frozen core, and on our test molecules r²SCAN's 2p shifts of Al, Si, P and S were on average 6 to 7% larger than all-electron PySCF's, by up to 0.6 eV, and some metals' were off by as large a share or more. A small shift whose initial- and final-state parts nearly cancel can be off by a larger one. A member with unlike atoms of an element gives the sort that its note names. Unless the quantity names an element, that atom can be of another element from one member to the next, as the one that binds comes first. Outside metals each face has its own zero, its vacuum level, so a change of binding energy between faces includes that of their potentials, and spectra wouldn't show it as it stands. Members can differ in their site and coverage, and their own records have the known errors."], "members": [{"member": "fluorinated anatase TiO₂(101), with 5.2 terminal F and 5.2 bridging F per nm²", "note": "1s of C in EtOH, bonded to 3 H and C; counted from free EtOH's C bonded to 3 H and C; its sort is unchecked against measurements", "r²SCAN": 0.49, "HSE06": 0.56, "PBEsol": 0.38}, {"member": "fluorinated wurtzite ZnO(10-10), with 11.9 F per nm²", "note": "1s of C in EtOH, bonded to 3 H and C; counted from free EtOH's C bonded to 3 H and C; its sort is unchecked against measurements", "r²SCAN": 0.09, "HSE06": 0.17, "PBEsol": -0.03}, {"member": "fluorinated monoclinic HfO₂(-111), with 18.3 F per nm²", "note": "1s of C in EtOH, bonded to 3 H and C; counted from free EtOH's C bonded to 3 H and C; its sort is unchecked against measurements", "r²SCAN": 0.33, "HSE06": 0.35, "PBEsol": 0.25}], "agreement": {"margin": 0.1, "all methods": {"on_each_member's_sign": {"agree": 2, "disagree": 0, "too_close_to_tell": 1}, "on_each_pair's_order": {"agree": 3, "disagree": 0}}, "HSE06 against r²SCAN": {"on_each_member's_sign": {"agree": 2, "disagree": 0, "too_close_to_tell": 1}, "on_each_pair's_order": {"agree": 3, "disagree": 0}, "mean_difference": 0.0567, "mean_absolute_difference_as_percent_of_the_mean_size": 18.7, "mean_absolute_difference_in_changes_between_members_as_percent_of_their_mean_size": 15.0}, "PBEsol against r²SCAN": {"on_each_member's_sign": {"agree": 2, "disagree": 0, "too_close_to_tell": 1}, "on_each_pair's_order": {"agree": 3, "disagree": 0}, "mean_difference": -0.103, "mean_absolute_difference_as_percent_of_the_mean_size": 34.1, "mean_absolute_difference_in_changes_between_members_as_percent_of_their_mean_size": 10.0}}}, {"quantity": "shift from the substrate's own line, of a surface atom that the species has changed, in eV", "methods_and_checks": ["Plane-wave PAW DFT in VASP 6.6.1, as the difference of total energies with and without a core hole, corrected on a surface for the hole's periodic images. Each functional takes the same structure, which r²SCAN+rVV10 in our DFT code relaxed, mostly from a learned potential's proposal. Each element's binding energies are tied to one measured line, so the functionals' agreement on their size shows little, and it's their changes between members that test them. The runs have a frozen core, and on our test molecules r²SCAN's 2p shifts of Al, Si, P and S were on average 6 to 7% larger than all-electron PySCF's, by up to 0.6 eV, and some metals' were off by as large a share or more. A small shift whose initial- and final-state parts nearly cancel can be off by a larger one. A member with unlike atoms of an element gives the sort that its note names. Unless the quantity names an element, that atom can be of another element from one member to the next, as the one that binds comes first. Outside metals each face has its own zero, its vacuum level, so a change of binding energy between faces includes that of their potentials, and spectra wouldn't show it as it stands. Members can differ in their site and coverage, and their own records have the known errors."], "members": [{"member": "fluorinated anatase TiO₂(101), with 5.2 terminal F and 5.2 bridging F per nm²", "note": "2p3/2 of surface Ti bonded to 2 F and 4 O, and to O of the species; its own record has a doubt; its sort is unchecked against measurements. Its energy was slow to settle, probably as electrons drifted into a level that the hole pulls down, so every functional's value may include some or all of that transfer.", "PBEsol": 0.66}, {"member": "fluorinated wurtzite ZnO(10-10), with 11.9 F per nm²", "note": "2p3/2 of surface Zn bonded to O and 2 F, and to O of the species; its sort is unchecked against measurements", "r²SCAN": -0.05, "HSE06": -0.08, "PBEsol": -0.06}, {"member": "fluorinated monoclinic HfO₂(-111), with 18.3 F per nm²", "note": "4f7/2 of surface Hf bonded to 3 O and 4 F, and to O of the species; its sort is unchecked against measurements", "r²SCAN": 1.0, "HSE06": 1.04, "PBEsol": 0.94}]}]}